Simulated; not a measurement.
{"formula": "C2H12F6N2O6P2U2", "space_group": "P-1", "property": "lattice thermal conductivity", "of": {"temperature_K": 600}, "method": {"name": "the phonons' Boltzmann equation with three-phonon, four-phonon and isotope scattering but none by spins, and wave-like tunnelling between branches, on forces from r²SCAN+rVV10", "program": "The DFT code, phono3py 4.13 and FourPhonon 1.3, with our own scripts for the force constants", "known_error": "In our tests near 300 K, some in PBEsol, crystals that were too anharmonic for this method or had imaginary modes came out at 0.3 to 4 times the measured value."}, "notes": ["The forces are those of the ferromagnetic state that was calculated, at 0 K. Heat that the spins carry is left out, and so is their scattering of phonons. That scattering would lower the lattice's part, above all where the spins are disordered. In our test at 300 K, MnF₂, MnO and MnTe, and NiO and Fe₂O₃ with a U, came out at 0.7 to 1.4 times their measured conductivities, but Cr₂O₃ at 3.4 times.", "An element's sites are numbered in the order in which the structure lists them.", "Wavevectors q are in the reciprocal axes of the conventional cell.", "The vibrations are calculated without spin–orbit coupling, which can shift them with such heavy atoms.", "The remaining notes are on the crystal's structure and ground state.", "A partly filled 5f shell has several states in r²SCAN, and a calculation can end in one that is up to 0.1 eV per atom above the lowest, with another gap and another ranking of the magnetic orders.", "The ground state's moments on uranium are the spins alone, without the orbital moments that spin–orbit coupling brings. The real moments on uranium, and their order, may be quite different, or they may vanish.", "r²SCAN puts the filled 5f levels of uranium too high and the empty ones too low, so the real gap may be much wider than r²SCAN's.", "With spin–orbit coupling a gap in r²SCAN+rVV10 is usually too narrow, so it needn't be nearer the real one than the gap without.", "r²SCAN+rVV10 can choose the wrong magnetic order, or give one to a crystal that really has none."], "caution": "Some of these results are doubtful; see the notes after them.", "structure": {"cell": {"a": 6.305, "b": 7.205, "c": 7.768, "alpha": 90.41, "beta": 106.42, "gamma": 110.98}, "sites": [["N", "2i", 0.0955, 0.4336, 0.3087], ["H", "2i", -0.05, 0.2752, 0.4973], ["H", "2i", 0.0135, 0.3168, 0.2067], ["H", "2i", 0.1192, 0.5663, 0.2529], ["H", "2i", 0.2323, 0.6141, 0.6502], ["H", "2i", 0.2639, 0.4394, 0.3755], ["H", "2i", 0.3766, 0.1069, 0.4382], ["U", "2i", 0.4126, 0.2249, 0.8939], ["C", "2i", 0.0522, 0.5921, 0.5683], ["P", "2i", 0.2315, 0.0023, 0.2676], ["O", "2i", 0.0232, 0.0787, 0.7214], ["O", "2i", 0.2634, 0.156, 0.1329], ["O", "2i", 0.3115, 0.8321, 0.2356], ["F", "2i", 0.2805, 0.4904, 0.9556], ["F", "2i", 0.3128, 0.879, 0.8835], ["F", "2i", 0.4185, 0.3893, 0.6597]], "relaxed_in": "r²SCAN+rVV10", "starting_structure": "a measured one from the Crystallography Open Database"}, "values": {"conductivity_W_per_m_K": null}, "ground_state": {"method": "r²SCAN+rVV10", "program": "dft", "energy_above_hull_meV_per_atom": 40, "magnetic_order": "ferromagnetic", "kind_of_order_is_decided_in_this_method": false}, "notes_on_the_results": {"notes": ["The conductivity isn't settled, since at 600 K the calculated widths of its phonons are on average 54.3% of their frequencies, counting none as over 100%, and we trust this perturbation theory only up to 8%. Without four-phonon scattering, whose calculated rates are unsure once they are so high, the mean width would be 9.2%. The fitted force constants give no imaginary phonon.", "The mesh of phonons is too coarse for it. Much of the heat would pass by tunnelling between modes, which this method overestimates in a crystal of weakly bound layers, chains or molecules. The solution itself came to 2.09 W/(m K), as a mean over directions. That and the figures below may be far off, and count as no values. In our tests, crystals that were too anharmonic mostly came out at 0.4 to 0.9 times their measured conductivities, but CuI at 4 times. The force constants were fitted to the forces in 142 randomly displaced supercells, with Born charges found by perturbation theory with PBEsol+U, on the crystal as relaxed in that, with a U of 4 eV on uranium.", "By direction, the solution came to 2.02 W/(m K) along a, 2.34 along b and 1.74 along c, and its principal values are 1.48, 2.12 and 2.66. The lowest lies 29° from c. The lowest isn't settled, since much of it is tunnelling between modes, which this method overestimates across weakly bound layers or chains.", "The heat capacity is 2.97 MJ/(m³ K). In displacements as large as classical thermal motion's, the cubic forces are 21% of the harmonic ones. The strongest bonds set that figure, which says little of a loosely held atom. Over all the modes, most of which carry little heat, the phonons' widths are on average 54.3% of their frequencies, and would be 9.2% without four-phonon scattering. Four-phonon collisions make 63% of the scattering of those that carry the heat.", "Half of the heat is carried by phonons below 41 cm⁻¹, and nine tenths below 537, in a spectrum that reaches 3416 and whose widest gap runs from 1656 to 2474. Half is carried by free paths of over 1.2 nm, in modes that hold 0.35% of the heat capacity. Half is carried by phonons that are faster than 2.1 km/s, and half by those that live longer than 0.63 ps. These medians follow whichever modes still carry the heat, so more scattering can raise them.", "By frequency, in steps of 200 cm⁻¹ from zero, the shares of the heat are 76, 6, 9, 0, 0 and 7%. By branch, counted from the lowest at each wavevector, the first 6 carry 17, 33, 18, 1, 0 and 0%, and the other 90 together 30%.", "These are the 8 modes with the largest shares of the heat on this mesh of 175 wavevectors, each with its number of equivalent wavevectors, its frequency, speed and lifetime, and their joint share: branch 2 at q = (0, 1/5, 0), ×2, 24 cm⁻¹, 2.5 km/s, 5.0 ps, 11.8%; branch 3 at q = (0, 1/5, 0), ×2, 42 cm⁻¹, 3.2 km/s, 1.6 ps, 6.2%; branch 1 at q = (0, 1/5, 0), ×2, 22 cm⁻¹, 2.2 km/s, 2.9 ps, 5.2%; branch 3 at q = (0, 1/5, −1/5), ×2, 50 cm⁻¹, 2.4 km/s, 1.6 ps, 3.1%; branch 2 at q = (0, 0, 1/5), ×2, 20 cm⁻¹, 2.2 km/s, 1.8 ps, 3.0%; branch 2 at q = (0, 1/5, −1/5), ×2, 29 cm⁻¹, 2.1 km/s, 1.8 ps, 2.6%; branch 3 at q = (0, 0, 1/5), ×2, 28 cm⁻¹, 3.0 km/s, 0.75 ps, 2.2%; branch 2 at q = (1/7, −1/5, 1/5), ×2, 29 cm⁻¹, 2.2 km/s, 1.4 ps, 1.9%. The modes nearest Γ also stand for the longer waves that the mesh misses, so their shares, and those of the lowest frequencies, depend on the mesh. The four-phonon rates are sampled at random, so the lifetime and share of a mode that is scattered mostly that way can be far off.", "It would be 14% higher without four-phonon scattering, the same with one isotope of each element, and the same by relaxation times. Tunnelling between modes gives 96% of it, or 2.0 W/(m K), which is left out of the shares of the heat above. In grains of 100 nm, whose walls scatter every phonon, it is 2.08 W/(m K), or 100% as much. That includes 2.0 W/(m K) of tunnelling, which was calculated again with the walls' scattering added to the modes' widths. Of the heat in those grains, tunnelling aside, half is carried below 42 cm⁻¹ and nine tenths below 539, and the lowest three branches carry 67%. Tunnelling isn't calculated again for the mean values without four-phonon scattering and with one isotope of each element, but is held at 2.0 W/(m K).", "By the fitted force constants, the lowest optical mode at Γ is 64 cm⁻¹, with 44% of its kinetic energy on O (33% on O3), 21% on F (15% on F2), 17% on U and 13% on P; and the lowest mode of the waves that double the cell, at q = (0, 0, 1/2), is 23 cm⁻¹, moving the atoms mostly along a, with 63% of its kinetic energy on U, 14% on F and 11% on O. Under 40 cm⁻¹ the fit can be off by tens of cm⁻¹, and can hide a weak instability. A mode can be low because its atoms are heavy, so these shares needn't show which atom is held most loosely.", "At 600 K its phonons are strongly damped. Heat then also shifts their frequencies, which is left out, and can change the value by a third or more. The widths and the four-phonon share may be too high, and the conductivity too low, since the crystal has stiff bonds, with phonons up to 3416 cm⁻¹, and where such bonds swing, as in a molecular ion, this method can overstate four-phonon scattering. Hydrogen's zero-point motion is large, and its effect on the force constants is left out. In our test, r²SCAN gave LiH 1.5 times its measured conductivity, and NaH 3 times a pressed pellet's.", "Its harmonic spectrum, by frozen waves, isn't settled, since shifts of the atoms by about 0.003 Å changed the energy or the moments by more than harmonic forces allow. So its stability isn't known, and the same may have spoilt the numbers here.", "The remaining notes are on the crystal's structure and ground state.", "The magnetic order is undecided, since the lowest states are too close to rank with confidence.", "The gap depends on the order: in r²SCAN+rVV10 and on the same k-points, another state, with opposed spins and no net moment, has a gap that is 0.05 eV wider."]}, "run_times": {"this_property": ["Drawing of randomly displaced supercells: 5 s on 4 vCPUs (AMD EPYC).", "r²SCAN+rVV10 single point, 146 runs (spin-polarised): from 36 s (96 atoms, 9 k-points) to 5.2 min (160 atoms, 12 k-points) on 16 vCPUs, summing to 4.5 h.", "PBEsol+U single point, 2 runs (32 atoms, 36 k-points, spin-polarised): 20 to 78 s each on 16 vCPUs (Intel Xeon).", "PBEsol+U search for the lowest filling of the orbitals (32 atoms, 12 k-points, spin-polarised, light settings): 90 s on 4 vCPUs (Intel Xeon).", "PBEsol+U relaxation, unconverged (32 atoms, 36 k-points, spin-polarised, 30 steps): 20 min on 16 vCPUs (Intel Xeon).", "PBEsol+U relaxation, 2 runs (32 atoms, spin-polarised): 3.9 min (120 k-points, 2 steps) and 5.6 min (36 k-points, 8 steps) on 16 vCPUs (Intel Xeon).", "PBEsol+U single point with band energies, 3 runs (32 atoms, 120 k-points, spin-polarised): from 33 s (bands at 15 k-points) to 51 s (bands at 38 k-points) on 16 vCPUs, summing to 2.0 min.", "PBEsol+U DFPT permittivity and Born charges with their ground state (32 atoms, 36 k-points, spin-polarised): 12 min on 16 vCPUs (Intel Xeon).", "phono3py and FourPhonon, phonon Boltzmann transport with three-phonon scattering and randomly sampled four-phonon processes, after a fit of force constants to given forces (32 atoms, 175 three-phonon q-points): 29 min on 32 vCPUs (Intel Xeon).", "Together these used 99 vCPU-hours."]}}